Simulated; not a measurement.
{"formula": "SrNiF6", "space_group": "R-3m", "property": "point defect", "of": {"defect": "interstitial H"}, "method": {"name": "r²SCAN supercell at one k-point, searched from several starting structures in PBEsol, corrected for its size, and set against HSE06's band edges", "program": "VASP 6.6.1, with our DFT code for the band edges and the permittivity, and pydefect 0.10.1 for the correction"}, "notes": ["Charges from +1 to −1 were calculated, in a supercell of 72 atoms whose images lie 9.7 Å apart. There, at one mean-value k-point, away from Γ, VASP relaxed 13 defect structures with PBEsol, and then, with r²SCAN, the best at each charge that the defect held. A relaxation stops, often at its first step in the second functional, once it is predicted to gain under 4 meV more in the first or 8 meV in the second, and that gain is counted. One that runs out of steps may have up to 50 meV left. The size correction (after Kumagai and Oba) uses a static permittivity of 7.5 to 10.2 by axis.", "Each charge's spin was chosen at a k-point that splits degenerate levels, and in PBEsol unless another came close there, so a higher one may be the true one. Only its likeliest places were calculated, so a lower one may have been missed. Only the nearest neighbours are listed, so longer bonds may be left out. The host's Ni may turn high-spin beside a defect, which wasn't sought, so lower states may have been missed.", "The remaining notes are on the crystal's structure and ground state.", "The gap of a halide in r²SCAN is typically 25 to 35% too narrow, by our tests."], "caution": "Some of these results are doubtful; see the notes after them.", "structure": {"cell": {"a": 7.106, "c": 6.625}, "sites": [["Sr", "3a", 0, 0, 0], ["Ni", "3b", 0, 0, 0.5], ["F", "18h", 0.115, 0.885, 0.6614]], "relaxed_in": "r²SCAN", "starting_structure": "a measured one from the Crystallography Open Database"}, "values": {"stable_charges": null, "transition_levels": null, "formation_energy_with_fermi_level_at_valence_band_top_eV": null, "formation_energy_with_fermi_level_in_mid_gap_eV": null}, "ground_state": {"method": "r²SCAN", "program": "our DFT code", "energy_above_hull_meV_per_atom": 0, "magnetic_order": "none"}, "notes_on_the_results": {"notes": ["The band edges are HSE06's, by our DFT code, 3.9 eV apart. Aligned by the mean electrostatic potential, HSE06's valence-band top lies 1.26 eV below r²SCAN's, and its conduction-band bottom 0.69 eV above r²SCAN's, whose gap is 1.98 eV with the supercell's settings. Unless it is said below, a deep level stays put while those edges move, so its depth changes by that edge's shift.", "The defect's levels aren't settled, since at a charge of −1 a run didn't finish or didn't settle.", "The study goes on without counting those runs of the defect, so none of the numbers below is settled. As the Fermi level rises through the gap, the defect's charge goes from +1 to 0, then −1. (+1/0) lies 2.31 eV above the valence-band top and 1.63 eV below the conduction-band bottom. (0/−1) lies 3.08 eV above the valence-band top and 0.86 eV below the conduction-band bottom. A missing state could only deepen the donor level.", "At a charge of +1, it has 2 F at 1.10 to 1.19 Å. At a charge of 0, with one unpaired electron and 77% of the atoms' spin on one Ni, it has 1 F at 1.04 Å. At a charge of −1, with two unpaired electrons and 78% of the atoms' spin on two Ni, it has 2 F at 1.17 Å.", "Formation energy, not settled: 0.29 eV with the Fermi level in mid-gap (−1.68 eV at the valence-band top and −0.22 eV at the conduction-band bottom), under the conditions of growth that favour the defect most, with a chemical potential, counted from the element at 0 K, of −2.22 eV for H, in equilibrium with solid NiF₂ from the Materials Project and solid Sr(HF₂)₂ (structure by analogy). Steam and other gaseous compounds are counted only as solids at 0 K, so in a crystal that hydrogen reduces easily the true energy is higher. Where the energy is below zero, the defect would form until it had moved the Fermi level. From H₂ gas at 1000 K and 1 bar, whatever else that would form, H⁺ costs −3.19 eV with the Fermi level at the valence-band top.", "At a charge of 0 the defect can capture a hole from the valence-band top, which frees 2.31 eV. Its luminescence isn't settled, since its levels aren't, so these numbers are only for information. The atoms then move, by 3.2 amu^½ Å in mass-weighted distance, and give 1.19 eV to phonons, so the emission peaks at 1.12 eV. Of that relaxation, 0.39 eV is the correction for the cell's size, mostly for the ions' polarisation beyond it. The motion and its forces are only those within the cell. By the forces that set off that motion, the phonons' mean energy is 47 meV, and so the Huang–Rhys factor is 25. That makes the band 0.56 eV wide at half its height in the cold, and 0.66 eV at 300 K. The two states' parabolas cross 0.26 eV up, which is the classical barrier to capture without light. Any error in HSE06's gap passes into these energies.", "At a charge of −1 at least one starting structure didn't settle, or rearranged the whole cell, and is left out.", "The remaining notes are on the crystal's structure and ground state.", "An estimate puts this formula's other structure higher. It rests on a stored DFT result in our DFT code's r²SCAN."], "on_the_method": {"known_error": "This sort of defect wasn't checked systematically, but donors' levels deeper than 0.1 eV were 0.4 eV from measured ones on average, and anion vacancies' 0.6 eV; formation energies were 0.5 eV off for Schottky and Frenkel pairs, nearly all in halides, and a like calculation of neutral oxygen vacancies was 0.8 eV off."}}, "run_times": {"this_property": ["Our DFT code, r²SCAN single point (8 atoms, 100 k-points): 7 s on 4 vCPUs (AMD EPYC).", "Our DFT code, HSE06 single point with band energies (8 atoms, 5×5×5 k-mesh, bands at 3 k-points): 30 s on 16 vCPUs (AMD EPYC).", "Our DFT code, r²SCAN single point with band energies (8 atoms, 176 k-points, bands at 4 k-points): 6 s on 4 vCPUs (AMD EPYC).", "Our DFT code, r²SCAN DFPT Γ-point phonons, permittivity and Born charges with their ground state (8 atoms, 160 k-points, further k-points of its own for the field's response): 22 s on 16 vCPUs (AMD EPYC).", "pydefect, finite-size charge corrections, 14 runs: 2 to 3 s each on 4 vCPUs (AMD EPYC), summing to 39 s.", "Its runs, timed or not, include those on the perfect crystal, and any on an element, but not those behind its hull of competing phases."]}}